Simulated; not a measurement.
{"material": "amorphous SiO₂/largely crystalline HfO₂ with an oxide layer of 75% B and 25% In", "family": "dipole layers between amorphous silica and largely crystalline hafnia", "design": {"dopant": "B", "codopant": "In", "share": 25}, "added_cations_1e14_per_cm2": {"B": 5.44, "In": 1.81}, "method": "Learned potentials made this structure. NEP89 quenched the two films, and PET-MAD relaxed them, and then, with every mass set to 25 u, melted the middle of the stack at 5000 K, held it at 3200 K for 4.5 ps, cooled it to 1400 K in 9 ps and then to 100 K, and relaxed it. r²SCAN at 500 eV (PAW, Γ point, dipole correction) then relaxed it for up to 12 steps, towards 0.12 eV/Å. Atoms tagged 0 stayed where the potentials put them, and those tagged 2 moved as one body. The undoped stacks' and crystalline oxides' values were calculated beforehand in the DFT code, with the same PAW files. A threshold shift is the vacuum step of a blank, which is the same stack with a layer of HfO₂, less this stack's.", "check_against_measurements": "This method missed its check: for six elements, differences between mean shifts were 0.32 V off, where 0.25 was allowed and predicting no change gives 0.44. That supports a large change's direction, and not its size. The other quantities are unchecked. No measured shift was compared for B. No measured shift was compared for In.", "limits": "There is no silicon channel, gate metal or fixed charge, and the layer was put at the interface by hand. The potentials have no explicit long-range electrostatics. PET-MAD's energies favour large dipoles more than r²SCAN's do, so it probably exaggerates differences between layers. The slab's free faces can set its gap. The melt's height is fixed by an assumed volume for each oxide, which the added thickness mostly repeats.", "note": "This is one small glass. Its step scatters from glass to glass by 0.6 to 1.2 V, depending on the layer, so only the mean of many is a prediction. A state's shares are as the DFT code divides it among the atoms, and another division would give other shares.", "zero_of_the_shifts": "The blank only adds HfO₂ to HfO₂, which should shift nothing, yet its vacuum step lies 0.26 ± 0.05 V from that of the stack with no layer, for an unknown cause. So the zero of these shifts is unsure by about that much, and those from the blank were mostly more negative than the measured ones. This layer's mean shift is negative from the blank and positive from the stack with no layer, so the calculation doesn't show which way it moves a threshold.", "threshold_shift_of_all_cells_V": {"mean": -0.153, "standard_error": 0.076, "cells": 126, "mean_from_the_stack_with_no_layer": 0.111}, "r2SCAN": {"vacuum_step_hafnia_less_silica_eV": 0.705, "slab_gap_eV": 3.081, "highest_filled_state_shares": {"O": 0.95, "Si": 0.0, "Hf": 0.05, "B": 0.0, "In": 0.0}, "lowest_empty_state_shares": {"O": 0.51, "Si": 0.05, "Hf": 0.04, "B": 0.03, "In": 0.37}, "threshold_shift_V": -2.249, "largest_force_left_eV_per_angstrom": 0.103, "dopants": {"B": {"effective_coordination_number": 3.01, "oxygen_bond_angstrom": 1.378, "share_of_its_oxygens_on_Si": 0.42, "share_of_its_oxygens_on_Hf": 0.53}, "In": {"effective_coordination_number": 4.31, "oxygen_bond_angstrom": 2.075, "share_of_its_oxygens_on_Si": 0.22, "share_of_its_oxygens_on_Hf": 0.67}}, "Si_O_Si_bridges": 40, "oxygens_on_one_Si": 16, "O_O_bonds": 0}, "structure_from_the_learned_potentials": {"cell_angstrom": [10.5, 10.5, 29.0], "elements": "O Si Si Si O O O Si O O O O O O O Si O O Si Si O O Si O O Si O O Si O Si O Si O Si O O O Si O O O O O Si Si O O O Si O O O O Si O O Si O O O O O Si O Si O Si Si Si O O O O O Hf O Hf O O Hf Hf Hf Hf Hf O O O Hf O O O O Hf O Hf O O O O O O O O O O O O O Hf O Hf Hf O Hf Hf O O O O Hf Hf O O O Hf O O Hf O Hf Hf Hf O O O Hf O O O O Hf O O O O O B B O B O O In O B O O O O B O In B", "tags": "11101010011010101100010010001110100001111110111101101010100001010011101011112111111121212122222122121222122212212221111121112221112222112212212111111111111111111111", "positions_angstrom": [[0.525, 5.437, 13.48], [7.551, 9.255, 10.537], [0.861, 5.487, 11.883], [6.634, 8.382, 7.685], [4.843, 7.42, 13.021], [3.826, 2.789, 9.0], [6.868, 8.135, 11.729], [9.465, 2.589, 8.452], [0.504, 2.255, 7.989], [5.363, 7.298, 15.809], [0.444, 6.921, 11.136], [0.215, 10.23, 7.946], [7.247, 0.139, 11.294], [9.564, 5.928, 6.265], [2.437, 5.33, 11.682], [0.152, 10.073, 6.311], [6.254, 5.73, 11.66], [8.987, 2.604, 12.732], [8.408, 1.641, 6.016], [4.251, 2.934, 7.46], [5.741, 6.997, 7.687], [5.008, 9.534, 11.958], [5.97, 5.375, 7.608], [7.142, 5.053, 6.544], [7.648, 3.726, 11.001], [5.689, 0.572, 6.278], [8.088, 7.968, 7.141], [10.138, 7.206, 8.576], [1.793, 1.16, 11.696], [5.659, 1.213, 13.3], [6.32, 4.486, 10.618], [8.391, 1.663, 7.65], [4.072, 2.58, 10.551], [6.766, 9.087, 9.127], [2.854, 0.858, 6.323], [1.548, 0.157, 5.651], [4.211, 0.313, 5.608], [1.371, 0.666, 10.191], [9.76, 7.357, 10.144], [10.278, 2.323, 14.687], [4.934, 3.824, 11.101], [8.259, 6.381, 13.371], [2.742, 2.449, 11.431], [4.683, 4.481, 7.161], [0.971, 6.243, 14.822], [5.665, 7.493, 17.406], [4.265, 8.373, 17.659], [9.423, 2.255, 10.023], [3.076, 2.492, 6.398], [9.157, 3.253, 11.275], [8.483, 6.441, 10.637], [6.43, 4.784, 9.043], [9.113, 8.859, 10.438], [9.149, 4.119, 8.056], [5.739, 0.484, 11.869], [2.651, 0.53, 7.934], [10.353, 4.36, 11.237], [9.586, 7.378, 7.042], [9.504, 0.503, 5.617], [8.792, 3.213, 5.617], [6.974, 1.133, 5.427], [4.999, 1.273, 10.702], [6.045, 9.573, 6.772], [5.34, 0.7, 14.838], [5.433, 1.809, 7.314], [8.686, 4.574, 6.562], [0.528, 1.549, 12.56], [7.564, 6.598, 11.957], [8.627, 7.142, 14.803], [1.196, 0.878, 8.568], [9.047, 10.254, 15.56], [10.424, 8.464, 6.145], [8.332, 0.035, 20.154], [0.082, 3.028, 17.694], [1.73, 7.789, 19.668], [0.386, 9.248, 16.114], [10.158, 1.354, 21.758], [1.655, 1.586, 18.291], [4.987, 8.105, 20.001], [8.163, 4.974, 19.316], [4.984, 1.585, 18.251], [8.446, 6.716, 18.238], [10.029, 9.538, 19.465], [6.593, 9.511, 19.56], [6.658, 5.133, 23.146], [3.154, 2.849, 17.663], [4.909, 9.085, 23.511], [3.312, 0.366, 18.007], [4.909, 7.717, 22.04], [8.488, 2.464, 19.797], [3.154, 3.883, 21.56], [6.658, 6.601, 21.752], [10.161, 3.882, 21.563], [10.157, 5.132, 23.149], [3.156, 1.353, 21.755], [10.066, 3.914, 19.408], [4.905, 3.836, 23.511], [1.41, 9.082, 23.512], [6.973, 0.935, 18.465], [10.157, 6.601, 21.756], [4.93, 0.078, 19.726], [1.41, 3.835, 23.523], [1.407, 1.024, 23.573], [8.408, 1.028, 23.572], [4.284, 4.293, 14.573], [8.404, 6.28, 23.57], [6.665, 3.88, 21.563], [4.909, 1.026, 23.565], [0.911, 5.592, 16.244], [4.908, 2.467, 22.039], [6.665, 9.13, 21.557], [3.527, 8.103, 15.687], [1.407, 7.716, 22.038], [1.407, 6.278, 23.57], [8.408, 7.719, 22.038], [1.686, 6.357, 18.118], [5.08, 2.678, 19.935], [3.43, 5.81, 17.154], [4.091, 10.039, 14.597], [0.906, 0.524, 16.675], [10.158, 10.379, 23.143], [3.3, 9.279, 19.389], [1.883, 8.111, 16.864], [8.342, 6.422, 16.176], [3.16, 6.602, 21.756], [6.66, 10.382, 23.142], [10.16, 9.131, 21.556], [9.895, 8.458, 17.718], [6.18, 4.409, 19.445], [8.457, 7.95, 19.89], [1.407, 2.469, 22.047], [8.41, 2.471, 22.045], [3.157, 10.378, 23.142], [8.413, 3.836, 23.522], [2.502, 6.778, 14.479], [1.154, 2.576, 19.979], [3.157, 5.131, 23.147], [6.662, 1.353, 21.752], [6.92, 8.496, 17.771], [4.91, 6.278, 23.573], [8.411, 9.085, 23.513], [4.191, 4.111, 16.523], [3.157, 9.13, 21.555], [1.358, 10.37, 19.493], [10.297, 5.814, 18.607], [10.283, 7.508, 14.783], [4.924, 1.714, 15.969], [5.449, 8.319, 12.306], [2.812, 10.113, 13.9], [2.082, 4.983, 19.634], [7.842, 9.749, 15.176], [7.815, 8.525, 14.568], [6.684, 10.442, 15.306], [3.826, 5.58, 13.144], [4.441, 5.205, 19.996], [3.22, 4.736, 20.303], [1.904, 9.401, 14.582], [6.267, 6.182, 18.166], [2.681, 0.174, 12.667], [9.396, 0.74, 18.32], [8.271, 1.146, 19.179], [5.792, 3.566, 17.638], [9.6, 1.692, 16.446], [10.1, 2.147, 13.399]]}, "structure_after_r2SCAN": {"cell_angstrom": [10.5, 10.5, 29.0], "elements": "O Si Si Si O O O Si O O O O O O O Si O O Si Si O O Si O O Si O O Si O Si O Si O Si O O O Si O O O O O Si Si O O O Si O O O O Si O O Si O O O O O Si O Si O Si Si Si O O O O O Hf O Hf O O Hf Hf Hf Hf Hf O O O Hf O O O O Hf O Hf O O O O O O O O O O O O O Hf O Hf Hf O Hf Hf O O O O Hf Hf O O O Hf O O Hf O Hf Hf Hf O O O Hf O O O O Hf O O O O O B B O B O O In O B O O O O B O In B", "tags": "11101010011010101100010010001110100001111110111101101010100001010011101011112111111121212122222122121222122212212221111121112221112222112212212111111111111111111111", "positions_angstrom": [[0.519, 5.45, 13.37], [7.592, 9.33, 10.498], [0.829, 5.512, 11.779], [6.634, 8.382, 7.685], [4.803, 7.568, 12.873], [3.826, 2.789, 9.0], [6.893, 8.234, 11.671], [9.465, 2.589, 8.452], [0.504, 2.255, 7.989], [5.618, 7.517, 15.579], [0.404, 6.977, 11.119], [0.215, 10.23, 7.946], [7.34, 0.251, 11.186], [9.564, 5.928, 6.265], [2.384, 5.34, 11.474], [0.152, 10.073, 6.311], [6.246, 5.824, 11.605], [9.034, 2.612, 12.691], [8.408, 1.641, 6.016], [4.251, 2.934, 7.46], [5.741, 6.997, 7.687], [5.106, 9.7, 11.872], [5.97, 5.375, 7.608], [7.142, 5.053, 6.544], [7.593, 3.735, 11.038], [5.689, 0.572, 6.278], [8.088, 7.968, 7.141], [10.138, 7.206, 8.576], [1.836, 1.193, 11.658], [5.791, 1.44, 13.152], [6.304, 4.538, 10.625], [8.391, 1.663, 7.65], [4.072, 2.661, 10.552], [6.766, 9.087, 9.127], [2.854, 0.858, 6.323], [1.548, 0.157, 5.651], [4.211, 0.313, 5.608], [1.389, 0.676, 10.167], [9.744, 7.411, 10.122], [10.506, 2.665, 14.527], [4.872, 3.956, 11.081], [8.312, 6.492, 13.253], [2.72, 2.525, 11.377], [4.683, 4.481, 7.161], [1.019, 6.369, 14.618], [5.898, 7.828, 17.161], [4.479, 8.677, 17.371], [9.377, 2.268, 10.012], [3.076, 2.492, 6.398], [9.121, 3.285, 11.25], [8.43, 6.518, 10.53], [6.43, 4.784, 9.043], [9.146, 8.928, 10.389], [9.149, 4.119, 8.056], [5.852, 0.636, 11.775], [2.651, 0.53, 7.934], [10.292, 4.409, 11.133], [9.586, 7.378, 7.042], [9.504, 0.503, 5.617], [8.792, 3.213, 5.617], [6.974, 1.133, 5.427], [5.088, 1.42, 10.625], [6.045, 9.573, 6.772], [5.505, 0.893, 14.688], [5.433, 1.809, 7.314], [8.686, 4.574, 6.562], [0.55, 1.505, 12.51], [7.559, 6.691, 11.882], [8.758, 7.343, 14.61], [1.196, 0.878, 8.568], [9.25, 10.49, 15.242], [10.424, 8.464, 6.145], [8.508, 0.346, 19.9], [0.23, 3.304, 17.424], [1.864, 8.106, 19.435], [0.594, 9.474, 15.866], [10.333, 1.678, 21.48], [1.816, 1.891, 18.007], [5.174, 8.435, 19.713], [8.335, 5.258, 19.057], [5.17, 1.9, 17.992], [8.624, 7.009, 18.021], [10.209, 9.827, 19.21], [6.774, 9.832, 19.295], [6.833, 5.457, 22.869], [3.29, 3.188, 17.344], [5.084, 9.409, 23.234], [3.488, 0.709, 17.761], [5.084, 8.041, 21.763], [8.66, 2.756, 19.516], [3.329, 4.207, 21.283], [6.833, 6.925, 21.474], [10.336, 4.207, 21.286], [10.332, 5.456, 22.872], [3.331, 1.678, 21.478], [10.213, 4.176, 19.138], [5.08, 4.16, 23.234], [1.586, 9.406, 23.235], [7.155, 1.257, 18.19], [10.332, 6.926, 21.479], [5.109, 0.396, 19.454], [1.585, 4.159, 23.246], [1.582, 1.349, 23.296], [8.583, 1.352, 23.294], [4.42, 4.456, 14.303], [8.579, 6.604, 23.293], [6.84, 4.205, 21.286], [5.084, 1.35, 23.288], [1.001, 5.847, 16.088], [5.083, 2.791, 21.762], [6.84, 9.454, 21.28], [3.673, 8.023, 15.509], [1.582, 8.041, 21.76], [1.582, 6.602, 23.293], [8.584, 8.043, 21.761], [1.795, 6.666, 17.922], [5.238, 3.017, 19.653], [3.565, 6.2, 16.711], [4.272, 10.254, 14.468], [1.084, 0.764, 16.384], [10.333, 10.703, 22.866], [3.486, 9.597, 19.104], [2.075, 8.384, 16.709], [8.497, 6.641, 15.989], [3.335, 6.927, 21.478], [6.835, 10.706, 22.865], [10.335, 9.455, 21.279], [10.089, 8.715, 17.463], [6.36, 4.735, 19.197], [8.622, 8.274, 19.625], [1.582, 2.794, 21.77], [8.585, 2.795, 21.767], [3.332, 10.702, 22.865], [8.588, 4.161, 23.244], [2.525, 6.852, 14.178], [1.344, 2.892, 19.686], [3.332, 5.455, 22.87], [6.836, 1.677, 21.475], [7.146, 8.829, 17.487], [5.085, 6.603, 23.296], [8.586, 9.409, 23.236], [4.36, 4.415, 16.259], [3.332, 9.454, 21.278], [1.526, 10.675, 19.196], [10.458, 6.11, 18.437], [10.407, 7.68, 14.518], [5.159, 1.961, 15.786], [5.47, 8.467, 12.223], [3.033, 10.219, 13.778], [2.334, 5.291, 19.316], [8.034, 9.97, 14.921], [7.99, 8.734, 14.325], [6.876, 10.647, 15.076], [3.82, 5.673, 12.876], [4.65, 5.546, 19.768], [3.435, 5.048, 20.049], [2.129, 9.444, 14.386], [6.455, 6.528, 17.971], [2.836, 0.276, 12.543], [9.559, 1.004, 18.05], [8.444, 1.438, 18.917], [5.945, 3.92, 17.372], [9.752, 1.92, 16.212], [10.217, 2.261, 13.316]]}, "run_times": ["melt and quench of 2 cells with the learned potential PET-MAD, 64 runs (164 atoms): 2,029 to 5,369 s each on 4 vCPUs (AMD EPYC, Intel Xeon).", "r²SCAN relaxation, 127 runs (164 atoms): 110 to 740 s each on 16 vCPUs (AMD EPYC, Intel Xeon).", "HSE06 single point, 4 runs (164 atoms): 589 to 679 s each on 16 vCPUs (AMD EPYC)."]}